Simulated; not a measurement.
{"formula": "GaGeSb", "space_group": "P-3m1", "property": "band gap", "method": {"name": "HSE06, without phonons or spin–orbit coupling, but for the values that name the coupling", "program": "dft", "known_error": "In our tests HSE06 closed several narrow gaps, of up to 0.3 eV, and an optical one of 0.75 eV. A zero can also be false where the real crystal has a lower symmetry."}, "structure": {"cell": {"a": 4.217, "c": 10.378}, "sites": [["Ga", "2c", 0, 0, 0.1177], ["Ge", "2d", "1/3", "2/3", 0.465], ["Sb", "2d", "1/3", "2/3", 0.2107]], "relaxed_in": "r²SCAN+rVV10", "starting_structure": "a calculated one from the Alexandria database"}, "values": {"band_gap_eV": 0.0, "band_gap_with_spin_orbit_eV": 0.0}, "ground_state": {"method": "r²SCAN+rVV10", "program": "dft", "energy_above_hull_meV_per_atom": 83, "band_gap_eV": 0.0, "band_gap_with_spin_orbit_eV": 0.0, "magnetic_order": "none"}, "notes_on_the_results": {"notes": ["The valence and conduction bands overlap, by at least 0.26 eV.", "When HSE06 is made self-consistent with spin–orbit coupling, any gap is still under 0.05 eV."]}, "run_times": {"this_property": ["HSE06 single point with band energies (6 atoms, 144 k-points, bands at 6 k-points): 60 s on 16 vCPUs (AMD EPYC).", "HSE06+SOC single point with band energies (6 atoms, 144 k-points, bands at 1 k-point): 3.7 min on 16 vCPUs (AMD EPYC).", "Together these used 75 vCPU-minutes."]}}